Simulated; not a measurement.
{"material": "amorphous B₆₀N₃₀C₁₀ at 2.279 g/cm³", "nominal_atomic_percent": {"B": 60.0, "C": 10.0, "N": 30.0}, "how_its_cells_were_made": "Learned potentials (NEPs) cooled 6 melts of about 100 atoms (starting temperature 3800 to 4200 K) at 8.3 to 130 K/ps, at the stated density. Of several coolings of each, the amorphous one of lowest energy was annealed by the learned potential PET-MAD. The amorphous ones were 6 from NEP89. VASP, in r²SCAN+rVV10 without spin, then relaxed each glass's atoms at 0 K. Springs hindered gas molecules from forming while it was hot, and where there is Si they also hinder any O from bonding to C or H. The density is an input. So fast a quench leaves far more dangling bonds than a real film has, and the composition may really crystallise or unmix.", "cell": "Number 6 of 6. One cell's values scatter about the glass's.", "atoms_in_the_cell": {"B": 60, "C": 10, "N": 30}, "structure": {"method": "A learned potential's quench, last relaxed in r²SCAN+rVV10 by our DFT code.", "cubic_cell_side_angstrom": 9.533, "positions_angstrom": {"B": [[1.04, 6.28, 0.09], [4.8, 2.14, 3.48], [2.59, 6.13, 4.95], [3.56, 1.82, 6.65], [1.54, 2.99, 5.83], [1.31, 8.05, 5.58], [4.72, 9.5, 8.88], [6.34, 5.9, 8.38], [8.95, 9.22, 4.22], [6.22, 0.02, 3.28], [1.45, 4.19, 1.12], [2.81, 2.64, 8.11], [3.44, 4.11, 2.74], [6.07, 1.69, 1.42], [5.13, 7.42, 0.66], [0.84, 0.49, 7.53], [0.87, 8.31, 8.27], [8.23, 5.96, 0.26], [6.65, 0.55, 6.74], [0.89, 1.32, 0.29], [3.76, 2.67, 1.23], [1.76, 1.74, 7.02], [5.39, 1.96, 8.72], [7.35, 6.0, 6.39], [6.59, 5.85, 3.4], [2.93, 6.65, 2.62], [8.3, 0.06, 9.08], [7.65, 9.23, 1.18], [3.26, 3.01, 5.27], [1.62, 3.54, 7.43], [4.64, 4.14, 8.58], [9.37, 3.69, 0.7], [3.32, 5.87, 0.82], [4.69, 0.41, 5.8], [6.04, 7.54, 3.6], [9.27, 4.32, 6.14], [9.02, 2.21, 4.79], [7.03, 8.26, 8.88], [8.61, 8.33, 6.96], [0.76, 7.1, 3.38], [2.25, 1.82, 1.88], [9.33, 7.35, 2.0], [7.59, 8.42, 3.43], [8.05, 1.63, 0.02], [6.72, 1.33, 5.2], [3.28, 3.68, 6.76], [4.84, 4.61, 4.29], [8.54, 7.18, 5.01], [3.2, 8.31, 0.73], [5.34, 6.46, 2.18], [4.78, 5.6, 6.51], [4.61, 7.28, 4.61], [3.8, 8.71, 5.11], [1.25, 6.08, 7.21], [7.22, 3.88, 4.9], [6.88, 3.87, 0.1], [2.43, 9.03, 3.09], [2.82, 1.34, 0.34], [1.7, 0.83, 4.42], [5.06, 0.97, 7.37]], "C": [[2.39, 3.35, 1.98], [2.38, 1.75, 5.47], [4.01, 5.54, 2.2], [6.66, 2.32, 0.1], [5.41, 0.96, 4.33], [7.53, 9.15, 7.66], [7.47, 6.9, 3.99], [4.03, 2.76, 9.18], [0.48, 0.07, 9.01], [4.18, 5.84, 5.05]], "N": [[2.76, 8.04, 2.11], [1.97, 6.33, 3.64], [7.3, 6.73, 9.05], [9.3, 2.26, 0.43], [7.58, 2.45, 4.81], [7.89, 4.72, 5.88], [4.05, 3.37, 4.04], [0.1, 0.9, 4.48], [5.86, 4.71, 9.05], [6.26, 4.59, 4.01], [4.1, 4.7, 7.37], [5.65, 8.51, 9.36], [0.55, 8.76, 6.8], [0.22, 7.89, 4.53], [8.3, 8.37, 2.1], [2.02, 5.36, 0.55], [3.79, 7.09, 0.2], [0.66, 4.71, 7.25], [1.17, 6.95, 8.38], [6.03, 6.15, 6.97], [4.92, 2.25, 2.08], [2.36, 8.9, 4.65], [9.4, 6.56, 0.85], [0.28, 3.33, 5.23], [3.45, 0.05, 0.06], [1.82, 6.68, 6.04], [2.16, 0.84, 2.94], [6.63, 0.49, 1.96], [8.38, 7.03, 6.4], [8.16, 4.49, 0.41]]}}, "density": {"method": "It's an input.", "g_per_cm3": 2.28}, "pressure": {"method": "The static pressure at that density, in r²SCAN+rVV10 by our DFT code.", "known_error": "It was within 1.5 GPa of VASP's in 19 films. It depends on the quench, and isn't a prediction of a deposited film's stress.", "gpa": 1.2}, "thermal_conductivity": {"method": "Calculated by the harmonic theory of Allen and Feldman, in r²SCAN+rVV10 without spin, by our plane-wave PAW DFT code. That relaxed the cell's atoms again at its volume, to 0.003 eV/Å, and found its force constants by perturbation theory, at 500 eV and the k-point (¼, ¼, ¼). They were interpolated to 4×4×4 wavevectors. The long-ranged forces of the Born charges are left out in this cell, where the filled and empty levels at that k-point, which may be a defect's, lie within 0.5 eV, and the levels there are smeared by 0.05 eV. A mode's diffusivity sums its couplings to the others by the heat flux, and we gave that sum's delta function a Gaussian's standard deviation of 2.3 meV, which is four spacings of the lower half of the modes. The modes have Bose–Einstein statistics, and the structure is frozen at every temperature. Anharmonicity, the long free paths of sound waves, any electrons' heat and a film's interfaces are left out.", "known_error": "It failed its check, and can read far too low. For 17 films of silicon nitride, silicon and carbon at room temperature, it gave a median 0.7 of the measured value, and 0.4 to 1.0 for eight in ten. It told them apart no better than one constant does. Hydrogenated silicon came out at a third of the measured value, and a bulk diamond-like carbon at under a tenth. Three carbon films read 0.8 to 1.5 at room temperature, and 0.4 to 0.9 at 100 K.", "cautions": ["Some of these results are doubtful; see the notes after them."], "at_300_k_w_per_m_k": 1.51, "along_x_y_and_z_at_300_k_w_per_m_k": [1.61, 1.69, 1.23], "by_temperature_w_per_m_k": {"100 K": 0.41, "150 K": 0.725, "200 K": 1.03, "250 K": 1.29, "300 K": 1.51, "400 K": 1.83, "500 K": 2.03, "600 K": 2.17}, "notes_on_the_results": {"cautions": ["In this cell, halving or doubling the Gaussian changes the value at 100 K by 20%."]}}, "run_times": ["r²SCAN+rVV10 relaxation, perturbation theory and Allen–Feldman sums in our DFT code (100 atoms): 320 s on 16 vCPUs (AMD EPYC)."]}